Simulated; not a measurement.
{"formula": "Ba2RuCuN", "space_group": "P4/mmm", "property": "relaxed structure and formation energy", "method": {"name": "r²SCAN+rVV10", "program": "dft"}, "notes": ["A learned potential took the relaxation's first steps, and DFT finished it. No distortion of lower symmetry was looked for, except any that an order of spins or orbitals brings, so the crystal may be unstable against one.", "The hull is built from a list of measured and predicted phases of these elements, in the same method. Most of those were relaxed by a learned potential and then loosely by DFT, which in a few left the potential's cell as it was.", "In our tests the cohesive energies of 22 transition metals missed by 0.4 eV per atom on average, and a compound carries its elements' errors in proportion.", "The states at the Fermi level are averaged over about 0.1 eV.", "The formation energy is relative to bcc Ba, hcp Ru, fcc Cu and N₂ molecules.", "Our list of phases has no other structure of this formula, so none was compared."], "values": {"formation_energy_eV_per_atom": -0.249, "energy_above_hull_meV_per_atom": 133, "cohesive_energy_eV_per_atom": 4.26, "band_gap_eV": 0.0, "states_at_fermi_level_per_eV_per_atom": 0.4, "unenhanced_sommerfeld_coefficient_mJ_per_K2_per_mol_of_atoms": 0.95, "density_g_per_cm3": 6.2, "volume_Å3_per_atom": 24.28, "magnetic_order": "none", "dimensions_of_bonding": 3, "is_polar": false, "nearest_neighbours_Å": {"Ru–N": 1.89, "Ba–N": 2.84, "Ba–Cu": 3.41}, "neighbours": {"Ba": "2 N at 2.84 Å (180° apart), 4 Ru at 3.41 Å and 4 Cu at 3.41 Å", "Ru": "2 N at 1.89 Å (180° apart) and 8 Ba at 3.41 Å", "Cu": "8 Ba at 3.41 Å", "N": "2 Ru at 1.89 Å (180° apart) and 4 Ba at 2.84 Å [NRu₂Ba₄ octahedron]"}, "shortest_distances_of_other_pairs_Å": {"Ba–Ba": 3.77, "Ru–Ru": 3.77, "Cu–Cu": 3.77}, "lowest_mixture_of_other_formulas": [{"formula": "Ba2N", "space_group": "R-3m", "share_of_atoms": 0.6, "formation_energy_eV_per_atom": -0.637, "structure_is_from": "the Materials Project"}, {"formula": "Cu", "share_of_atoms": 0.2}, {"formula": "Ru", "share_of_atoms": 0.2}], "energy_above_that_mixture_meV_per_atom": 133}, "structure": {"cell": {"a": 5.673, "c": 3.773}, "sites": [["Ba", "2e", 0, 0.5, 0.5], ["Ru", "1a", 0, 0, 0], ["Cu", "1c", 0.5, 0.5, 0], ["N", "1b", 0, 0, 0.5]], "relaxed_in": "r²SCAN+rVV10", "before_relaxation": {"source": "a calculated one from the Alexandria database", "space_group": "P4/mmm", "cell": {"a": 5.776, "c": 3.809}, "sites": [["Ba", "2e", 0, 0.5, 0.5], ["Ru", "1a", 0, 0, 0], ["Cu", "1c", 0.5, 0.5, 0], ["N", "1b", 0, 0, 0.5]]}}, "notes_on_the_results": {"notes": ["No lower state came from starting with parallel or opposed spins. The first, coarse run had moments, which died in the relaxation."], "on_the_method": {"known_error": "On compounds with a large volume per atom in our tests, it missed measured formation enthalpies by 0.06 eV per atom and volumes by 1.7% on average. Its competing phases and elements may have used any of our builds. Put on one zero, their energies agreed within 0.13 meV per atom in nine of ten, but about one magnetic run in fifty ended in another state."}}, "run_times": {"relaxation_and_ground_state": ["The learned potential PET-MAD, first guess at the structure, which DFT may not use (5 atoms): 15 s on 4 vCPUs (AMD EPYC).", "r²SCAN+rVV10 single point, 12 runs: from 5 s (5 atoms, 252 k-points, light settings) to 15 s (5 atoms, 250 k-points, spin-polarised, light settings) on 4 vCPUs (AMD EPYC), summing to 2.0 min.", "r²SCAN+rVV10 single point (10 atoms, 160 k-points, spin-polarised, light settings): 11 s on 16 vCPUs (AMD EPYC).", "r²SCAN+rVV10 relaxation (5 atoms, 300 k-points, spin-polarised, 5 steps): 13 s on 16 vCPUs (AMD EPYC).", "r²SCAN+rVV10 single point with band energies (5 atoms, 350 k-points, bands at 165 k-points): 8 s on 4 vCPUs (AMD EPYC).", "Together these used 16 vCPU-minutes."]}}